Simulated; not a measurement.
{"material": "ZrO2 with Sc on 12.5% of the cation sites and Mo on 6.25% of the cation sites, stress-free", "series": ["Fluorite oxides with 4 Sc on cation sites and 2 Mo on cation sites, in a cell of 32 formula units, stress-free: the host changes", "ZrO2 with 4 X on cation sites and 2 Mo on cation sites, in a cell of 32 formula units, stress-free: the element X changes", "ZrO2 with 2n Sc on cation sites and n Mo on cation sites, in a cell of 32 formula units, stress-free: the number n changes"], "method": "Plane-wave PAW DFT in our DFT code, with static nuclei, in a neutral periodic cell of 32 formula units, Zr26Sc4Mo2O64. Structures were searched with the learned potential PET-MAD, which also proposed the steps, and relaxed on r²SCAN+rVV10's forces at the k-point (¼, ¼, ¼). Values in r²SCAN, PBEsol and LDA are each relaxed again in that functional, on its own lattice, and HSE06's are single points on the r²SCAN+rVV10 structures. Energies, gaps and charges are taken on four k-points that include Γ, after a search for lower electronic states, which also tries spin in the main method, and in the others if the gap is narrow. A gap is between the last filled and the first empty level there, a defect's included. The smooth cutoff is centred at 570 eV, or 510 eV in HSE06. The cell's edges are free and its angles held. The polar phase's long axis is a, its polar and spacer layers alternate along b, and its polar axis is c. Space groups are those of the pure oxides. The starting state was tested for a plateau by relaxing its atoms further, towards 0.001 eV/Å, and then its cell if they moved, and any fall of over 0.5 meV per formula unit was kept. The reversed states and any minimum on a route weren't tested so. The cations are in one fixed quasi-random arrangement. Coordinations are Hoppe's effective ones, with their weighted bond lengths. The dopants' and vacancies' sites aren't searched again in the reversed state, so it can differ in energy. Uniform reversal is a climbing elastic band on which the rows of anions along c are held in step, as is the ions' net shift along a and b. The atoms are otherwise free. A barrier is its top over the starting state. That top wasn't tested for a second unstable direction, so a lower way may lie beside it. The polarisation is half the charge that a reversal moves along c, by Berry phases. Those phases, and the images' and the reversed state's energies, are at (¼, ¼, ¼). The steepest slope is the field along c at which the band's own path would run downhill throughout. Nothing is relaxed in a field, so it only estimates the intrinsic coercive field. Real films switch by nuclei and moving walls, at lower fields. The free path holds no atoms, and its barrier depends on the cell's size. It was searched with PET-MAD, on which its way between the saddles rests. The other methods have only the saddle that is highest in the main one.", "known_errors": ["The checks against measurements give mean differences, for r²SCAN+rVV10 unless another method is named. Our marks were set beforehand. A value's is in brackets, and changes between compositions or stresses have to be within 50% of their size, with 80% going the right way.", "The polarisation by the tetragonal route, against spontaneous ones inferred from Y-doped HfO2 films: 12% off on 3 values (mark 20%). This met our marks.", "That polarisation, against √3 times the remanent one of (111) HfO2 films with Ce, Y or Zr: 2.1 times as large on 5 values (mark 20%); the changes are 46% off; 2 of 2 go the right way. This missed our marks. A remanent value counts only the part of a film that is polar and switches.", "The steepest slope of a uniform reversal's energy against its polarisation, on the route where it's least, against the coercive fields along c of (111) HfO2 films with Ce, Y or Zr: 7.7 times as large on 5 values (mark 50%). This missed our marks. Films switch by nuclei and moving walls.", "Barriers have no measured values. Other dopants weren't checked, nor the effects of vacancies or strain.", "VASP's r²SCAN+rVV10 differs by 4% on 22 barriers (of 74 meV per formula unit on average).", "In undoped crystals, on 24 barriers (of 106 meV per formula unit on average), the differences from the RPA are 5% for r²SCAN+rVV10, 7% for r²SCAN, 5% for PBEsol, 9% for LDA and 12% for HSE06.", "The free path is searched twice, the second time harder, and the lower sound one is kept. ", "Our DFT code warns that the Berry phases' mesh is coarse, but 2×2×4 k-points changed 15 polarisations by 0.3% at most.", "Another quasi-random arrangement of the dopants changed 48 uniform barriers by 11% on average, and 37 meV per formula unit at most."], "doubts": ["Some of these results are doubtful; see the notes after them."], "starting_state": {"r²SCAN+rVV10": {"a_b_c_A": [5.272, 5.043, 5.07], "volume_per_cation_site_A3": 33.7, "by_element": {"Sc": {"coordination": 6.4, "bond_A": 2.15, "bader_charge_e": 2.13}, "Zr": {"coordination": 6.6, "bond_A": 2.139, "bader_charge_e": 2.69}, "Mo": {"coordination": 5.2, "bond_A": 1.905, "bader_charge_e": 2.84}, "O": {"coordination": 3.2, "bond_A": 2.114, "bader_charge_e": -1.31}}, "mean_anion_shifts_from_fluorite_A": {"tetragonal_along_a": 0.369, "polar_along_c": 0.264, "antipolar_along_c": 0.267}}, "gap_eV": {"r²SCAN+rVV10": 2.1, "HSE06": 3.06}}, "uniform_reversal": {"by the tetragonal structure": {"motion": "The threefold oxygens go back through their fluorite sites, and the same layers end polar.", "barrier_meV_per_formula_unit": {"r²SCAN+rVV10": 21.0, "r²SCAN": 17.6, "PBEsol": 22.3, "LDA": 23.9, "HSE06": 14.0}, "HSE06_along_the_band": {"about": "The r²SCAN+rVV10 top is image 3, where the start is 0. HSE06 was run on each inner image whose r²SCAN+rVV10 energy over the start is positive and exceeds 80% of HSE06's at that top, and its highest counts as its top. Its own path wasn't relaxed.", "energy_by_image_meV_per_formula_unit": {"2": 7.9, "3": 14.0, "4": 11.3, "8": 9.7, "9": 13.0, "10": 8.3}}, "polarisation_uC_per_cm2": {"r²SCAN+rVV10": 48.9, "r²SCAN": 43.9, "PBEsol": 49.9, "LDA": 53.6}, "steepest_slope_as_a_field_there_and_back_MV_per_cm": {"r²SCAN+rVV10": [7.0, 7.5], "r²SCAN": [6.1, 6.1], "PBEsol": [7.3, 7.0], "LDA": [9.3, 10.0]}, "reversed_state's_energy_meV_per_formula_unit": {"r²SCAN+rVV10": 1.7, "r²SCAN": 1.5, "PBEsol": 1.7, "LDA": 0.7}, "r²SCAN+rVV10": {"tetragonal_minimum": "yes", "note": "A structure on the way lies below both polar states, so they're only metastable against it.", "anions'_mean_travel_against_the_cations_A": 0.528, "effective_charge_of_an_anion_over_that_travel_e": -1.95, "images": {"charge_switched_uC_per_cm2": [0.0, 7.7, 14.9, 22.6, 30.6, 40.0, 49.1, 57.5, 66.5, 75.0, 82.6, 90.0, 97.8], "energy_meV_per_formula_unit": [0.0, 5.5, 15.6, 21.0, 15.8, 1.8, -6.7, 0.9, 13.6, 19.3, 15.3, 6.5, 1.7], "largest_force_left_eV_per_A": 0.05}}, "top": {"r²SCAN+rVV10": {"a_b_c_A": [5.267, 5.077, 5.08], "volume_per_cation_site_A3": 33.96, "by_element": {"Sc": {"coordination": 6.1, "bond_A": 2.137, "bader_charge_e": 2.14}, "Zr": {"coordination": 6.3, "bond_A": 2.132, "bader_charge_e": 2.69}, "Mo": {"coordination": 4.4, "bond_A": 1.835, "bader_charge_e": 2.84}, "O": {"coordination": 3.0, "bond_A": 2.095, "bader_charge_e": -1.31}}, "mean_anion_shifts_from_fluorite_A": {"tetragonal_along_a": 0.333, "polar_along_c": 0.137, "antipolar_along_c": 0.126}}, "gap_eV": {"r²SCAN+rVV10": 2.32, "HSE06": 3.3}}}, "with the layers changing roles": {"motion": "The spacer layers turn polar as the polar ones turn into spacers. Halfway is the Pbcn structure, or the tetragonal one where the antipolar shift vanishes.", "barrier_meV_per_formula_unit": {"r²SCAN+rVV10": 69.2, "r²SCAN": 41.7, "PBEsol": 68.3, "HSE06": 23.1}, "HSE06_along_the_band": {"about": "The r²SCAN+rVV10 top is image 6, where the start is 0. HSE06 was run on each inner image whose r²SCAN+rVV10 energy over the start is positive and exceeds 80% of HSE06's at that top, and its highest counts as its top. Its own path wasn't relaxed.", "energy_by_image_meV_per_formula_unit": {"1": 1.5, "2": 14.8, "3": 23.1, "4": 13.2, "5": 10.8, "6": 2.7, "7": 9.8, "8": 19.4, "9": 20.5, "10": 9.8, "11": -2.6}}, "another_way": "In r²SCAN+rVV10 this band keeps an antipolar shift halfway, as the Pbcn structure does. A second band to the same state, begun by the tetragonal structure, has a barrier of 24.3 meV per formula unit. So this route's other values aren't for the lowest way to that state.", "polarisation_uC_per_cm2": {"r²SCAN+rVV10": 48.1, "r²SCAN": 44.8, "PBEsol": 49.0, "LDA": 54.0}, "steepest_slope_as_a_field_there_and_back_MV_per_cm": {"r²SCAN+rVV10": [10.5, 12.5], "r²SCAN": [7.6, 9.2], "PBEsol": [10.2, 11.1]}, "reversed_state's_energy_meV_per_formula_unit": {"r²SCAN+rVV10": -0.8, "r²SCAN": -2.3, "PBEsol": -0.3, "LDA": 0.1}, "no_field": "In LDA the band takes another way, or is too irregular for one.", "antipolar_shift_near_halfway_A": {"r²SCAN+rVV10": 0.34, "r²SCAN": 0.37, "PBEsol": 0.34, "LDA": 0.0}, "r²SCAN+rVV10": {"anions'_mean_travel_against_the_cations_A": 0.517, "effective_charge_of_an_anion_over_that_travel_e": -1.96, "images": {"charge_switched_uC_per_cm2": [0.0, 10.6, 23.8, 36.3, 48.2, 49.2, 50.7, 51.4, 58.8, 67.2, 76.8, 86.9, 96.2], "energy_meV_per_formula_unit": [0.0, 9.9, 35.7, 60.3, 68.8, 68.8, 69.2, 68.8, 67.4, 55.2, 31.6, 8.4, -0.8], "largest_force_left_eV_per_A": 0.05}}, "top": {"r²SCAN+rVV10": {"a_b_c_A": [5.68, 4.961, 5.191], "volume_per_cation_site_A3": 36.57, "by_element": {"Sc": {"coordination": 5.7, "bond_A": 2.099, "bader_charge_e": 2.14}, "Zr": {"coordination": 5.7, "bond_A": 2.09, "bader_charge_e": 2.69}, "Mo": {"coordination": 5.0, "bond_A": 1.872, "bader_charge_e": 2.88}, "O": {"coordination": 2.7, "bond_A": 2.064, "bader_charge_e": -1.32}}, "mean_anion_shifts_from_fluorite_A": {"tetragonal_along_a": 0.569, "polar_along_c": -0.008, "antipolar_along_c": 0.369}}, "gap_eV": {"r²SCAN+rVV10": 2.61, "HSE06": 3.59}}}, "across the cation planes": {"motion": "The threefold oxygens go on through a plane of cations, by the Pbcm structure. That moves charge the opposite way to the other two routes.", "barrier_meV_per_formula_unit": {"r²SCAN+rVV10": 141.6, "r²SCAN": 155.7, "PBEsol": 143.1, "LDA": 137.2, "HSE06": 177.6}, "polarisation_uC_per_cm2": {"r²SCAN+rVV10": 71.3, "r²SCAN": 73.8, "PBEsol": 71.1, "LDA": 69.8}, "steepest_slope_as_a_field_there_and_back_MV_per_cm": {"r²SCAN+rVV10": [14.7, 14.7], "r²SCAN": [15.6, 15.7], "PBEsol": [15.2, 15.3], "LDA": [15.4, 15.2]}, "reversed_state's_energy_meV_per_formula_unit": {"r²SCAN+rVV10": 0.2, "r²SCAN": 0.9, "PBEsol": 0.2, "LDA": -0.9}, "r²SCAN+rVV10": {"anions'_mean_travel_against_the_cations_A": 0.736, "effective_charge_of_an_anion_over_that_travel_e": -2.04, "images": {"charge_switched_uC_per_cm2": [0.0, 9.1, 20.8, 35.4, 52.6, 70.9, 90.1, 107.1, 121.8, 133.4, 142.5], "energy_meV_per_formula_unit": [0.0, 8.2, 36.1, 80.8, 124.5, 141.5, 124.8, 80.8, 36.4, 8.5, 0.2], "largest_force_left_eV_per_A": 0.05}}, "top": {"r²SCAN+rVV10": {"a_b_c_A": [5.273, 4.975, 4.994], "volume_per_cation_site_A3": 32.75, "by_element": {"Sc": {"coordination": 5.9, "bond_A": 2.119, "bader_charge_e": 2.12}, "Zr": {"coordination": 6.3, "bond_A": 2.133, "bader_charge_e": 2.67}, "Mo": {"coordination": 5.3, "bond_A": 1.909, "bader_charge_e": 2.83}, "O": {"coordination": 3.0, "bond_A": 2.097, "bader_charge_e": -1.31}}, "mean_anion_shifts_from_fluorite_A": {"tetragonal_along_a": 0.372, "polar_along_c": 0.619, "antipolar_along_c": 0.62}}, "gap_eV": {"r²SCAN+rVV10": 1.57, "HSE06": 2.51}}}}, "easiest_uniform_route": {"r²SCAN+rVV10": "by the tetragonal structure", "PBEsol": "by the tetragonal structure", "HSE06": "by the tetragonal structure", "note": "r²SCAN+rVV10 counts the second band with the layers changing roles. The other methods have only the first bands."}, "lowest_free_path_found": {"search": "PET-MAD relaxed 14 paths, towards 3 reversed states. The one that was kept, by its r²SCAN+rVV10 top, began as the route by the tetragonal structure, taken as a moving front. It has 2 high summits in PET-MAD, of which r²SCAN+rVV10 refined 2. No path began from the second, lower band with the layers changing roles, which might have led to a lower one.", "barrier_meV_per_formula_unit": {"r²SCAN+rVV10": 14.1, "r²SCAN": 10.6, "PBEsol": 14.8, "LDA": 17.8, "HSE06": 6.1}, "PET-MAD": {"deepest_well_on_the_way_under_both_polar_states_meV_per_formula_unit": 6}, "r²SCAN+rVV10": {"barrier_eV_per_cell": 0.45, "barrier_over_the_lowest_uniform_one": 0.67, "rows_of_oxygen_at_the_top": {"under a fifth of the way": 3, "on their way": 5, "over four fifths of the way": 0}}, "top": {"r²SCAN+rVV10": {"a_b_c_A": [5.268, 5.077, 5.082], "volume_per_cation_site_A3": 33.98, "by_element": {"Sc": {"coordination": 6.0, "bond_A": 2.132, "bader_charge_e": 2.13}, "Zr": {"coordination": 6.3, "bond_A": 2.133, "bader_charge_e": 2.69}, "Mo": {"coordination": 4.7, "bond_A": 1.849, "bader_charge_e": 2.85}, "O": {"coordination": 3.0, "bond_A": 2.097, "bader_charge_e": -1.31}}, "mean_anion_shifts_from_fluorite_A": {"tetragonal_along_a": 0.339, "polar_along_c": 0.143, "antipolar_along_c": 0.133}}, "gap_eV": {"r²SCAN+rVV10": 2.39, "HSE06": 3.38}}}, "changes": {"from": "ZrO2, stress-free", "the barrier to uniform reversal by the tetragonal structure, in meV per formula unit": {"r²SCAN+rVV10": -21.2, "r²SCAN": -23.2, "PBEsol": -19.2, "LDA": -15.1, "HSE06": -27.1, "methods_agree_on_the_sign": "yes"}, "the barrier to uniform reversal with the layers changing roles, in meV per formula unit": {"r²SCAN+rVV10": -39.9, "r²SCAN": -37.5, "PBEsol": -39.7, "HSE06": -36.4, "methods_agree_on_the_sign": "yes among these, but there is no value in LDA", "note": "The other case's record lists a doubt on this."}, "the barrier to uniform reversal across the cation planes, in meV per formula unit": {"r²SCAN+rVV10": 12.5, "r²SCAN": 13.3, "PBEsol": 8.3, "LDA": 6.5, "HSE06": 13.8, "methods_agree_on_the_sign": "yes"}, "the barrier on the lowest free path found, in meV per formula unit": {"r²SCAN+rVV10": -28.1, "r²SCAN": -30.2, "PBEsol": -26.8, "LDA": -20.5, "HSE06": -34.8, "methods_agree_on_the_sign": "yes", "note": "The two paths differ in kind, as only one has its rows in step at its top."}, "the polarisation that reverses by the tetragonal structure, in μC/cm²": {"r²SCAN+rVV10": -4.8, "r²SCAN": -7.8, "PBEsol": -4.6, "LDA": -2.8, "methods_agree_on_the_sign": "yes"}, "the polarisation that reverses across the cation planes, in μC/cm²": {"r²SCAN+rVV10": 4.8, "r²SCAN": 6.0, "PBEsol": 4.9, "LDA": 3.7, "methods_agree_on_the_sign": "yes"}}, "r²SCAN+rVV10_structure_at_the_top_by_the_tetragonal_structure": {"cell_A": [[10.535, 0.0, 0.0], [0.0, 10.153, 0.0], [0.0, 0.0, 10.161]], "fractional_positions": {"Sc": "0.0116 0.0053 0.0028; 0.5229 0.5032 0.5110; 0.4845 0.7385 0.7487; 0.7455 0.5072 0.2646", "Zr": "0.0024 0.0017 0.5130; 0.9810 0.2446 0.2544; 0.9967 0.2465 0.7592; 0.0071 0.5078 0.0060; 0.9976 0.5072 0.5165; 0.9901 0.7517 0.2619; 0.9936 0.7518 0.7660; 0.2273 0.0036 0.2600; 0.2453 0.0003 0.7618; 0.2550 0.2478 0.9996; 0.2562 0.2340 0.5133; 0.2461 0.5042 0.7493; 0.2694 0.7521 0.0044; 0.2567 0.7390 0.5080; 0.5130 0.0020 0.0058; 0.5012 0.9886 0.5165; 0.4940 0.2484 0.7579; 0.5124 0.5170 0.9986; 0.4995 0.7456 0.2556; 0.7435 0.0042 0.2541; 0.7403 0.0045 0.7565; 0.7641 0.2431 0.0049; 0.7608 0.2557 0.5138; 0.7396 0.5102 0.7587; 0.7613 0.7441 0.0092; 0.7534 0.7479 0.5071", "Mo": "0.2266 0.5034 0.2611; 0.5014 0.2467 0.2663", "O": "0.1477 0.1477 0.1403; 0.0968 0.1342 0.3894; 0.1463 0.1276 0.6372; 0.1143 0.1398 0.8852; 0.0719 0.4046 0.1685; 0.1774 0.3903 0.3938; 0.0948 0.3825 0.6444; 0.1654 0.3938 0.9032; 0.1578 0.6337 0.1504; 0.1005 0.6264 0.3896; 0.1398 0.6333 0.6405; 0.1110 0.6404 0.8955; 0.0822 0.8919 0.1569; 0.1572 0.8815 0.4047; 0.0865 0.8903 0.6587; 0.1652 0.8906 0.9060; 0.4022 0.1535 0.1515; 0.3454 0.0926 0.3992; 0.3948 0.1146 0.6422; 0.3585 0.1094 0.8979; 0.3122 0.3963 0.1570; 0.4219 0.3348 0.3960; 0.3387 0.3535 0.6558; 0.4176 0.3553 0.9154; 0.4058 0.6372 0.1200; 0.3407 0.5966 0.3623; 0.3865 0.6089 0.6198; 0.3600 0.6110 0.8787; 0.3390 0.8813 0.1546; 0.4156 0.8340 0.4170; 0.3349 0.8594 0.6531; 0.4176 0.8558 0.9081; 0.6451 0.1346 0.1305; 0.5912 0.1323 0.3703; 0.6443 0.1286 0.6230; 0.6077 0.1368 0.8795; 0.5621 0.3780 0.1689; 0.6630 0.3855 0.4062; 0.5943 0.3856 0.6611; 0.6683 0.3981 0.9177; 0.6479 0.6227 0.1301; 0.6047 0.6357 0.3831; 0.6422 0.6293 0.6303; 0.6106 0.6425 0.8793; 0.5852 0.8939 0.1626; 0.6600 0.8983 0.4129; 0.5854 0.8879 0.6660; 0.6702 0.9035 0.9220; 0.8934 0.1094 0.1315; 0.8449 0.1230 0.3826; 0.8970 0.1236 0.6324; 0.8599 0.1184 0.8768; 0.8252 0.3524 0.1628; 0.9204 0.3590 0.4125; 0.8446 0.3692 0.6592; 0.9207 0.3562 0.9125; 0.9032 0.6204 0.1346; 0.8539 0.6186 0.3902; 0.8914 0.6228 0.6407; 0.8597 0.6122 0.8874; 0.8285 0.8502 0.1671; 0.9076 0.8652 0.4060; 0.8384 0.8662 0.6538; 0.9130 0.8580 0.9109"}}, "notes_on_the_results": {"doubts": ["In LDA the band with the layers changing roles settled on another way than in r²SCAN+rVV10, so its top (23.8 meV per formula unit) isn't counted as this route's barrier.", "In r²SCAN+rVV10 the band with the layers changing roles turns sharply at its highest image, which thus wasn't climbing when the band ended. So that barrier is only that image's height, and may be no saddle's.", "On the free path HSE06 has only a point at the r²SCAN+rVV10 top, and is much lower there. Its own top may lie elsewhere on that path and be higher."]}, "run_times": ["tighter r²SCAN+rVV10 relaxations of the phases in our DFT code, 13 runs (96 atoms): 48 to 149 s each on 8 vCPUs (AMD EPYC 9755, Intel Xeon 6975P-C, Intel Xeon Platinum 8488C).", "one route's r²SCAN+rVV10 relaxations and elastic bands in our DFT code, with starts and steps from PET-MAD, 4 runs (96 atoms): 578 to 1,210 s each on 8 vCPUs (AMD EPYC 9755).", "a search for paths with PET-MAD, and its r²SCAN+rVV10 saddles in our DFT code, 2 runs (96 atoms): 892 to 1,323 s each on 16 vCPUs (AMD EPYC 9755, Intel Xeon 6975P-C).", "r²SCAN+rVV10 single points in our DFT code, with a search for lower electronic states and Bader charges (96 atoms): 1,857 s on 8 vCPUs (AMD EPYC 9755).", "the phases, bands and saddle relaxed again in r²SCAN, in our DFT code, with steps from PET-MAD (96 atoms): 2,514 s on 8 vCPUs (AMD EPYC 9755).", "tighter r²SCAN relaxations of the phases in our DFT code (96 atoms): 276 s on 8 vCPUs (AMD EPYC 9755).", "r²SCAN single points in our DFT code, with a search for lower electronic states (96 atoms): 654 s on 8 vCPUs (AMD EPYC 9755).", "the phases, bands and saddle relaxed again in PBEsol, in our DFT code, with steps from PET-MAD (96 atoms): 1,245 s on 8 vCPUs (AMD EPYC 9755).", "tighter PBEsol relaxations of the phases in our DFT code (96 atoms): 242 s on 8 vCPUs (AMD EPYC 9755).", "PBEsol single points in our DFT code, with a search for lower electronic states (96 atoms): 187 s on 8 vCPUs (AMD EPYC 9755).", "the phases, bands and saddle relaxed again in LDA, in our DFT code, with steps from PET-MAD (96 atoms): 2,691 s on 8 vCPUs (AMD EPYC 9755).", "tighter LDA relaxations of the phases in our DFT code (96 atoms): 168 s on 8 vCPUs (AMD EPYC 9755).", "LDA single points in our DFT code, with a search for lower electronic states (96 atoms): 171 s on 8 vCPUs (AMD EPYC 9755).", "HSE06 single points in our DFT code, with a search for lower electronic states, 3 runs (96 atoms): 43 to 80 s each on one H100.", "r²SCAN+rVV10 single points in our DFT code, with a search for lower electronic states and Berry phases (96 atoms): 1,724 s on 8 vCPUs (AMD EPYC 9755).", "r²SCAN single points in our DFT code, with a search for lower electronic states and Berry phases (96 atoms): 2,192 s on 8 vCPUs (AMD EPYC 9755).", "PBEsol single points in our DFT code, with a search for lower electronic states and Berry phases (96 atoms): 488 s on 8 vCPUs (AMD EPYC 9755).", "LDA single points in our DFT code, with a search for lower electronic states and Berry phases (96 atoms): 528 s on 8 vCPUs (AMD EPYC 9755).", "r²SCAN+rVV10 single points in our DFT code, with a search for lower electronic states, 3 runs (96 atoms): 167 to 266 s each on 8 vCPUs (AMD EPYC 9755, Intel Xeon 6975P-C)."]}